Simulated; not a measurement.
{"formula": "RbMgH3", "space_group": "P6_3/mmc", "property": "band gap", "method": {"name": "HSE06, without phonons or spin–orbit coupling, but for the values that name the coupling", "program": "dft", "known_error": "In our tests on 150 semiconductors to which it gave 1 to 4 eV, HSE06 missed the measured gap by 0.3 eV on average, and was up to about 1 eV too narrow in ionic ones."}, "values": {"band_gap_eV": 3.64, "gap_type": "indirect", "valence_top_at": "M", "conduction_bottom_at": "Γ", "least_direct_gap_eV": 3.97, "least_direct_gap_at": "Γ", "band_gap_with_spin_orbit_eV": 3.64}, "structure": {"cell": {"a": 5.885, "c": 14.271}, "sites": [["Rb", "2b", 0, 0, 0.25], ["Rb", "4f", "1/3", "2/3", 0.0956], ["Mg", "2a", 0, 0, 0], ["Mg", "4f", "1/3", "2/3", 0.654], ["H", "6h", 0.5239, 0.0478, 0.25], ["H", "12k", 0.166, 0.332, 0.5798]], "relaxed_in": "r²SCAN", "starting_structure": "a calculated one from the Materials Project"}, "ground_state": {"method": "r²SCAN", "program": "dft", "energy_above_hull_meV_per_atom": 0, "band_gap_eV": 3.26, "magnetic_order": "none"}, "notes_on_the_results": {"notes": ["Spin–orbit coupling doesn't change the gap in r²SCAN on this structure, and so is taken not to change HSE06's."]}, "run_times": {"this_property": ["HSE06 single point (30 atoms, 32 k-points): 14 s on 16 vCPUs (AMD EPYC).", "r²SCAN+SOC single point with band energies (30 atoms, 32 k-points, with a search for the band edges over many further k-points): 11 s on 16 vCPUs (AMD EPYC).", "Together these used 6.7 vCPU-minutes.", "Of these, the runs added for a study of the band edges with spin–orbit coupling (methods run: r²SCAN+SOC) used 2.9 vCPU-minutes.", "A calculation may also rest on runs that weren't added for it."]}}